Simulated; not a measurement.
{"formula": "TiCo6Al", "space_group": "P4/mmm", "property": "relaxed structure and formation energy", "method": {"name": "r²SCAN", "program": "dft", "known_error": "On magnetic metals in our tests, it missed measured formation enthalpies by 0.08 eV per atom and volumes by 2% on average. Its competing phases and elements may have used any of our builds. Put on one zero, their energies agreed within 0.13 meV per atom in nine of ten, but about one magnetic run in fifty ended in another state."}, "notes": ["A learned potential took the relaxation's first steps, and DFT finished it. No distortion of lower symmetry was looked for, except any that an order of spins or orbitals brings, so the crystal may be unstable against one.", "The hull is built from a list of measured and predicted phases of these elements, in the same method. Most of those were relaxed by a learned potential and then loosely by DFT, which in a few left the potential's cell as it was.", "In our tests the cohesive energies of 22 transition metals missed by 0.4 eV per atom on average, and a compound carries its elements' errors in proportion.", "The states at the Fermi level are averaged over about 0.1 eV.", "A label such as Co1 counts that element's sites, in the structure's order.", "The formation energy is relative to ω-Ti (lower in r²SCAN than its usual form), ferromagnetic fcc Co (lower in r²SCAN than its usual form) and fcc Al.", "Our list of phases has no other structure of this formula, so none was compared.", "r²SCAN puts the magnetic metals Cr, Fe and Co too low in energy beside many of their compounds, so one that has been made can seem unstable, most of all where that element is among its competing phases. In our tests, the formation energies of CoSb, Co₂P, Zr₂Co, HfCo₂, FeGe, FeSi and Cr₃Si lay about 0.1 to 0.2 eV per atom above measured ones, but those of Pt's alloys with Cr or Fe (CrPt₃, FePt, FePt₃ and Fe₃Pt) lay about as far below.", "r²SCAN can give a metal moments that are too large, or that the real one lacks, and can choose the wrong order."], "values": {"formation_energy_eV_per_atom": -0.16, "energy_above_hull_meV_per_atom": 142, "cohesive_energy_eV_per_atom": 4.74, "band_gap_eV": 0.0, "states_at_fermi_level_per_eV_per_atom": 0.47, "unenhanced_sommerfeld_coefficient_mJ_per_K2_per_mol_of_atoms": 1.11, "density_g_per_cm3": 7.73, "volume_Å3_per_atom": 11.51, "magnetic_order": "ferrimagnetic", "kind_of_order_is_decided_in_this_method": true, "net_moment_μB_per_formula_unit": 7.25, "dimensions_of_bonding": 3, "is_polar": false, "nearest_neighbours_Å": {"Co–Al": 2.51, "Co–Co": 2.51, "Ti–Co": 2.55}, "neighbours": {"Ti": "12 Co at 2.55 Å [cuboctahedron]", "Co1": "8 Co at 2.55 Å and 4 Ti at 2.55 Å [cuboctahedron]", "Co2": "8 Co at 2.51 Å and 4 Al at 2.55 Å [cuboctahedron]", "Co3": "8 Co (2 at 2.51 and 6 at 2.55 Å), 2 Al at 2.51 Å and 2 Ti at 2.55 Å [cuboctahedron]", "Al": "12 Co (8 at 2.51 and 4 at 2.55 Å) [cuboctahedron]"}, "shortest_distances_of_other_pairs_Å": {"Ti–Al": 3.55, "Ti–Ti": 3.6, "Al–Al": 3.6}, "lowest_mixture_of_other_formulas": [{"formula": "Co2TiAl", "space_group": "Fm-3m", "share_of_atoms": 0.5, "formation_energy_eV_per_atom": -0.604, "structure_is_from": "the Materials Project"}, {"formula": "Co", "share_of_atoms": 0.5}], "energy_above_that_mixture_meV_per_atom": 142}, "structure": {"cell": {"a": 3.603, "c": 7.093}, "sites": [["Ti", "1a", 0, 0, 0], ["Co", "1c", 0.5, 0.5, 0], ["Co", "1d", 0.5, 0.5, 0.5], ["Co", "4i", 0, 0.5, 0.2537], ["Al", "1b", 0, 0, 0.5]], "relaxed_in": "r²SCAN", "before_relaxation": {"source": "a guess, made by putting other elements into another crystal's structure, and relaxing or resizing it with learned potentials", "space_group": "P4/mmm", "cell": {"a": 3.593, "c": 7.113}, "sites": [["Ti", "1a", 0, 0, 0], ["Co", "1c", 0.5, 0.5, 0], ["Co", "1d", 0.5, 0.5, 0.5], ["Co", "4i", 0, 0.5, 0.2541], ["Al", "1b", 0, 0, 0.5]]}}, "notes_on_the_results": {"notes": ["The relaxed crystal is itself among the listed phases, one built by analogy with a form of TiNi₆Al."]}, "run_times": {"relaxation_and_ground_state": ["The learned potential PET-OMat, first guess at the structure, which DFT may not use (8 atoms): 10 s on 4 vCPUs (AMD EPYC).", "r²SCAN single point, 2 runs (8 atoms, spin-polarised): 19 s (100 k-points) and 27 s (384 k-points, light settings) on 4 vCPUs.", "r²SCAN relaxation, 4 runs (spin-polarised): from 14 s (8 atoms, 968 k-points, 5 steps) to 50 s (16 atoms, 200 k-points, 15 steps) on 16 vCPUs (AMD EPYC), summing to 97 s.", "r²SCAN single point, 33 runs: from 7 s (8 atoms, 384 k-points, light settings) to 89 s (8 atoms, 384 k-points, spin-polarised, light settings) on 4 vCPUs, summing to 13 min.", "r²SCAN single point, 7 runs (16 atoms, spin-polarised): from 11 s (192 k-points, light settings) to 29 s (490 k-points) on 16 vCPUs (AMD EPYC), summing to 2.1 min.", "r²SCAN single point with band energies (8 atoms, 968 k-points, bands at 234 k-points, spin-polarised): 13 s on 16 vCPUs (AMD EPYC).", "Together these used 2.0 vCPU-hours."]}}